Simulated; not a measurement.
{"formula": "Li2WO3(TeO3)", "space_group": "P2_1/c", "property": "the gap and the moments in a hybrid functional", "method": {"name": "a hybrid functional, starting from the crystal as relaxed in r²SCAN", "program": "dft", "settings": {"hybrid": "r2SCAN0"}, "run_in": "r²SCAN0", "as_run": ["The DFT code calculated the crystal as relaxed in r²SCAN, with no atom moved, in r²SCAN0, which has 25% exact exchange at every range, with the rest of exchange and correlation from r²SCAN."], "in_general": "Bands and any moments are made self-consistent in the hybrid from the ground state's magnetic order, with atoms held and without spin–orbit coupling. The less a crystal screens, the more exact exchange it needs. In our tests against 125 nonmagnetic solids' measured gaps, HSE06 was mostly nearer where PBE0 gave under 5 eV, which averaged 0.5 too wide. PBE0 was nearer above. Beyond 6.5 eV both fell short. The DFT code gives the levels and the moments, and our own scripts find the band edges among them."}, "notes": ["The DFT code calculated the crystal as relaxed in r²SCAN, with no atom moved, in r²SCAN0, which has 25% exact exchange at every range, with the rest of exchange and correlation from r²SCAN."], "values": {"band_gap_by_r²SCAN0_in_eV": 5.92}, "structure": {"cell": {"a": 5.39, "b": 12.977, "c": 8.507, "beta": 124.83}, "sites": [["Li", "4e", 0.0423, 0.0674, 0.2391], ["Li", "4e", 0.262, 0.1449, 0.0192], ["W", "4e", 0.4756, 0.0926, 0.7567], ["Te", "4e", 0.1805, 0.7041, 0.932], ["O", "4e", 0.1582, 0.0564, 0.7629], ["O", "4e", 0.1928, 0.6924, 0.7092], ["O", "4e", 0.2214, 0.2486, 0.6917], ["O", "4e", 0.3058, 0.0211, 0.1622], ["O", "4e", 0.314, 0.0928, 0.5087], ["O", "4e", 0.3299, 0.6569, 0.4678]], "relaxed_in": "r²SCAN", "starting_structure": "a measured one from the Crystallography Open Database"}, "notes_on_the_results": {"notes": ["Band gap (r²SCAN0): 5.92 eV, indirect, from Γ to a point near k = (0.02, 0.06, −0.41). The least direct gap is 5.93 eV, at Γ. r²SCAN's own gap is 4.02 eV, and its least direct gap is 4.04 eV. Here k is in the reciprocal axes of the conventional cell."]}, "run_times": {"this_calculation": ["r²SCAN0 single point with band energies (40 atoms, 12 k-points, bands at 7 k-points): 51 s on 16 vCPUs (AMD EPYC)."]}}